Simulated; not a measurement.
{"step": "CH2CH* → CH2* + CH*", "face": "C54-TiSi₂(111)", "about": "Part of a network of reactions for the thermal atomic layer deposition of TiSi2 on itself. The slab was cut from the crystal at rev-vdW-DF2's lattice (a = 4.805, b = 8.267, c = 8.541 Å), and is 6.9 Å thick, with its lowest 42% of atoms held and Si outermost. In rev-vdW-DF2 it had the lowest surface energy of 26 endings of 9 low-index faces that aren't polar, each in its smallest cell, at chemical potentials midway between those of the film's equilibria with its two neighbouring solids. In rev-vdW-DF2's tests of this slab with Cl, CO and an adatom, a finer k-mesh than the energies' moved an energy of adsorption by up to 0.01 eV (1.1%), a wider cell (where the site was the same) by 0.006 eV (0.5%), and more held layers by 0.04 eV (3.5%), where the percentages are of those energies' mean size. The film is taken to be this form of the crystal, though it may grow in another, or be amorphous.", "method": "Plane-wave PAW DFT in our DFT code. rev-vdW-DF2 made the structures and vibrations, from starts that learned potentials proposed, and r²SCAN+rVV10, optB88-vdW and RPBE are single points on those structures. optB88-vdW is close kin to rev-vdW-DF2, so their agreement shows little, and RPBE has no dispersion, so it binds large fragments too weakly. A star marks what is adsorbed. Each fragment is alone in its cell on a clean face, where a film that grows is crowded and rough. Energies are electronic, with no zero-point energy unless they say so. The slab is Ti24Si48, with its lowest 30 atoms held, in a cell of 1.36 nm² by 22.5 Å, with a dipole correction. Its k-mesh is 2×2 shifted for structures and 3×3 for energies, which are extrapolated from a Gaussian smearing of 0.2 eV. Each energy had a search for lower electronic states. rev-vdW-DF2's also tested for a magnet, and the other methods have spin only where it found one. Wavenumbers are with the slab held still, so by the reduced mass the stretch of a bond to one of its atoms is too low, by up to about half where that atom is much the lighter. Reactants and products are each at their lowest found, and apart, from runs that aren't among those timed here. Atoms count as bonded within 1.22 times the sum of their covalent radii plus 0.1 Å, and hollows of different stacking aren't told apart.", "search": "The learned potential PET-MAD began 18 scans and 40 guesses with the bonds half made, and refined the lowest, which it also tried at 24 other places. Another learned potential climbed from 32 copies of the lowest tops. DFT tried 2 of the lowest paths, and a lower one may exist. Moves between sites and conformers are taken to be faster than the step. One calculator jumped between all these structures, which is the likely cause of any warning on its trajectory's energy.", "known_errors": ["Against 15 barriers of small molecules on Ru, Rh, Ir and NiAl, derived from measurements (three are those of functionals that match molecular beams, one of them RPBE), the mean absolute error was 0.41 eV (46% of the mean size) in rev-vdW-DF2, 0.50 (55%) in r²SCAN+rVV10, 0.35 (39%) in optB88-vdW and 0.16 (18%) in RPBE. On average rev-vdW-DF2 put the 7 from the gas 0.56 eV (77%) too low, the 5 splittings on the surface 0.29 eV (31%) too low and the 3 recombinations 0.28 eV (22%) too high. In rev-vdW-DF2, 29 differences between them of over 0.2 eV (0.87 on average) were 58% off, and 86% had the right sign. So rev-vdW-DF2 missed our pass mark (0.2 eV and 25%, with differences under 50% off and 85% right in sign). RPBE met it. Trends between faces are barely tested. No measured case had a halogen, a precursor or a large ligand, or was on Mo or a silicide.", "A random 162 steps were searched again on PET-MAD alone, about three times as hard and from another seed. In rev-vdW-DF2 its top was over 0.1 eV lower (about 14% of a typical barrier) in 24, and that much higher in 11. Only 10 of the lower ones were converged saddles that lead to the products, and those were at most 0.5 eV lower.", "As a test of the program alone, VASP made r²SCAN+rVV10 single points on the same structures for 1099 steps of smaller fragments without spin. Its barriers differed from our DFT code's by a mean 0.004 eV (0.6% of their mean size), and by at most 0.03."], "outcome": "The top is a saddle that was converged on DFT's forces, with a negative curvature along its mode. DFT relaxations from its two sides gave the structures before and after it. Those could stop at 0.05 eV/Å, so either may be a shelf and no true minimum.", "top_above_the_reactants_eV": {"rev-vdW-DF2": 1.06, "r²SCAN+rVV10": 1.16, "optB88-vdW": 1.06, "RPBE": 1.1, "range": "0.10 eV, 9% of their mean size (0.10 eV without RPBE)"}, "reaction_energy_eV": {"rev-vdW-DF2": 0.21, "r²SCAN+rVV10": 0.24, "optB88-vdW": 0.25, "RPBE": 0.37, "range": "0.16 eV, 60% of their mean size (0.04 eV without RPBE)", "signs": "agree"}, "rates": {"about": "By transition-state theory, at kT/h over the highest in free energy of the top and the two sides, with no tunnelling, diffusion or count of equivalent paths. Where two fragments meet, a constant is per site, and is to be multiplied by both coverages. The adsorbate's atoms vibrate harmonically on a rigid slab, with imaginary modes and those under 50 cm⁻¹ raised to that, which understates the entropy of what is loosely bound.", "°C": [200, 300, 400], "forward": {"rev-vdW-DF2_zero_point_change_to_the_top_eV": -0.07, "rev-vdW-DF2_prefactor_over_the_top_at_300_°C_per_s": "9.0e+12", "log10_rate_constant_per_s": {"rev-vdW-DF2": [2.4, 4.3, 5.6], "r²SCAN+rVV10": [1.3, 3.4, 4.9], "optB88-vdW": [2.4, 4.3, 5.6], "RPBE": [1.9, 3.9, 5.3], "range": [1.1, 0.9, 0.7], "range_without_RPBE": [1.1, 0.9, 0.7]}}, "backward": {"rev-vdW-DF2_zero_point_change_to_the_top_eV": 0.02, "rev-vdW-DF2_prefactor_over_the_top_at_300_°C_per_s": "9.6e+12", "log10_rate_constant_per_s": {"rev-vdW-DF2": [3.8, 5.4, 6.5], "r²SCAN+rVV10": [3.0, 4.8, 6.0], "optB88-vdW": [4.1, 5.7, 6.8], "RPBE": [5.0, 6.4, 7.4], "range": [2.0, 1.6, 1.4], "range_without_RPBE": [1.1, 0.9, 0.8]}}}, "in_rev-vdW-DF2": {"apart": {"CH2CH*": "C to 1 Si and 1 Ti (×2)", "CH2*": "C to 2 Si and 1 Ti; H to 1 Ti", "CH*": "C to 2 Si and 2 Ti"}, "along_the_path": {"before": {"eV_against_the_top_on_the_structures_mesh": -0.59, "parting_C1–C3_Å": 1.52, "bonded": "C to 2 Si and 1 Ti; C to 1 Si and 1 Ti"}, "top": {"eV_against_the_top_on_the_structures_mesh": 0.0, "parting_C1–C3_Å": 2.2, "bonded": "C to 2 Si and 1 Ti; C to 1 Si and 1 Ti"}, "after": {"eV_against_the_top_on_the_structures_mesh": -0.13, "parting_C1–C3_Å": 2.68, "bonded": "C to 2 Si and 1 Ti; C to 1 Si and 1 Ti"}}, "at_the_top": {"bonds_to_the_slab_Å": {"C1–Si(s)": [1.86, 1.92], "C1–Ti(s)": [2.22], "C3–Si(s)": [1.87], "C3–Ti(s)": [2.35]}, "own_bonds_Å": {"C1–H2": 1.09, "C3–H4": 1.1, "C3–H5": 1.09}, "bader_charge_e": -2.32, "bader_charges_e": {"C1": -1.55, "H2": 0.08, "C3": -0.93, "H4": 0.04, "H5": 0.04}, "work_function_eV": {"clean": 4.68, "with_it": 4.43}, "d_band_centre_of_the_bonded_atoms_when_clean_eV": 1.13, "largest_move_of_a_slab_atom_Å": 0.51, "wavenumbers_cm-1": "219i 178 267 456 514 593 629 749 817 904 922 1320 2983 3064 3069", "structure_Å": "C1 0.00 0.00 0.75; H2 -0.24 0.20 1.79; C3 -0.82 -1.99 1.18; H4 -0.04 -2.28 1.90; H5 -1.66 -1.49 1.66; Ti(s) 0.05 -1.46 -0.93; Si(s) -1.03 0.87 -0.62; Si(s) 1.69 0.45 0.11; Si(s) -1.41 -3.40 0.10"}}, "run_times": ["a search for a fragment's poses with the learned potential PET-MAD (77 atoms): 231 s on 16 vCPUs (AMD EPYC).", "a search for a step's saddles with the learned potential PET-MAD (77 atoms): 292 s on 16 vCPUs (AMD EPYC).", "rev-vdW-DF2 search for a saddle and its ends in our DFT code, with the learned potential PET-MAD choosing the steps (77 atoms): 417 s on 16 vCPUs (AMD EPYC).", "rev-vdW-DF2 relaxation of a slab in our DFT code (72 atoms): 25 s on 16 vCPUs (AMD EPYC).", "rev-vdW-DF2 single point on a slab in our DFT code, with a search for lower electronic states, 3 runs (72 to 77 atoms): 15 to 199 s each on 16 vCPUs (AMD EPYC).", "r²SCAN+rVV10 single point on a slab in our DFT code, with a search for lower electronic states, 2 runs (72 to 77 atoms): 68 to 180 s each on 16 vCPUs (AMD EPYC).", "optB88-vdW single point on a slab in our DFT code, with a search for lower electronic states, 2 runs (72 to 77 atoms): 23 to 42 s each on 16 vCPUs (AMD EPYC).", "RPBE single point on a slab in our DFT code, with a search for lower electronic states, 2 runs (72 to 77 atoms): 21 to 31 s each on 16 vCPUs (AMD EPYC).", "searches for saddles and their ends with a learned potential, and not DFT (77 atoms): 27 s on one shared H100.", "rev-vdW-DF2 force constants of an adsorbate by finite differences in our DFT code (77 atoms): 525 s on 16 vCPUs (AMD EPYC)."]}